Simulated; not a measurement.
{"formula": "HgGa4P4Se", "space_group": "R3m", "property": "relaxed structure and formation energy", "method": {"name": "r²SCAN", "program": "dft", "known_error": "On compounds other than oxides and halides in our tests, it missed measured formation enthalpies by 0.06 eV per atom and volumes by 1.6% on average. Its competing phases and elements may have used one too. Put on one zero, their energies agreed within 0.13 meV per atom in nine of ten, but about one magnetic run in fifty ended in another state."}, "notes": ["A learned potential took the relaxation's first steps, and DFT finished it. No distortion of lower symmetry was looked for, except any that an order of spins or orbitals brings, so the crystal may be unstable against one.", "The values with spin–orbit coupling rest on a further run, with no atom moved. All the others leave it out.", "The hull is built from a list of measured and predicted phases of these elements, in the same method. Most of those were relaxed by a learned potential and then loosely by DFT, which in a few left the potential's cell as it was.", "A label such as Ga1 counts that element's sites, in the structure's order.", "Our list of phases has no other structure of this formula, so none was compared.", "With spin–orbit coupling a gap in r²SCAN is usually too narrow, so it needn't be nearer the real one than the gap without."], "caution": "Some of these results are doubtful; see the notes after them.", "values": {"formation_energy_eV_per_atom": -0.446, "energy_above_hull_meV_per_atom": 29, "cohesive_energy_eV_per_atom": 3.23, "band_gap_eV": 1.2, "gap_is_direct": true, "least_direct_gap_eV": 1.2, "density_g_per_cm3": 5.23, "volume_Å3_per_atom": 21.68, "magnetic_order": "none", "formation_energy_with_spin_orbit_eV_per_atom": -0.451, "band_gap_with_spin_orbit_eV": 1.09, "least_direct_gap_with_spin_orbit_eV": 1.09, "dimensions_of_bonding": 3, "is_polar": true, "nearest_neighbours_Å": {"Ga–P": 2.36, "Ga–Se": 2.41, "Hg–P": 2.43}, "neighbours": {"Hg": "1 P at 2.43 Å and 3 Se at 2.68 Å [HgPSe₃, with angles of 94 and 123°]", "Ga1, Ga2 and Ga4": "4 P at 2.36 to 2.38 Å [GaP₄ tetrahedron]", "Ga3": "3 P at 2.38 Å and 1 Se at 2.41 Å [GaP₃Se tetrahedron]", "P1": "3 Ga at 2.38 Å and 1 Hg at 2.43 Å", "P2, P3 and P4": "4 Ga at 2.36 to 2.38 Å", "Se": "1 Ga at 2.41 Å and 3 Hg at 2.68 Å"}, "shortest_distances_of_other_pairs_Å": {"Ga–Ga": 3.85, "Hg–Hg": 3.9, "Hg–Ga": 3.9}, "lowest_mixture_of_other_formulas": [{"formula": "GaP", "space_group": "F-43m", "share_of_atoms": 0.7, "formation_energy_eV_per_atom": -0.526, "structure_is_from": "the Materials Project"}, {"formula": "HgGa2Se4", "space_group": "I-4", "share_of_atoms": 0.175, "formation_energy_eV_per_atom": -0.608, "structure_is_from": "the Materials Project"}, {"formula": "HgP2", "space_group": "Pna2_1", "share_of_atoms": 0.075, "formation_energy_eV_per_atom": -0.01, "structure_is_by_analogy": true}, {"formula": "Hg", "share_of_atoms": 0.05}], "energy_above_that_mixture_meV_per_atom": 29}, "structure": {"cell": {"a": 3.904, "c": 49.27}, "sites": [["Hg", "3a", 0, 0, 0], ["Ga", "3a", 0, 0, 0.1919], ["Ga", "3a", 0, 0, 0.398], ["Ga", "3a", 0, 0, 0.5885], ["Ga", "3a", 0, 0, 0.795], ["P", "3a", 0, 0, 0.0494], ["P", "3a", 0, 0, 0.2399], ["P", "3a", 0, 0, 0.4461], ["P", "3a", 0, 0, 0.843], ["Se", "3a", 0, 0, 0.6374]], "relaxed_in": "r²SCAN", "before_relaxation": {"source": "a calculated one, made by putting other elements into a structure from the Materials Project or the Crystallography Open Database and relaxing it with the learned potential PET-OMat", "space_group": "R3m", "cell": {"a": 3.949, "c": 49.745}, "sites": [["Hg", "3a", 0, 0, 0], ["Ga", "3a", 0, 0, 0.1919], ["Ga", "3a", 0, 0, 0.3981], ["Ga", "3a", 0, 0, 0.5886], ["Ga", "3a", 0, 0, 0.7951], ["P", "3a", 0, 0, 0.0495], ["P", "3a", 0, 0, 0.24], ["P", "3a", 0, 0, 0.4462], ["P", "3a", 0, 0, 0.8431], ["Se", "3a", 0, 0, 0.6377]]}}, "notes_on_the_results": {"notes": ["Through its 1 P and 3 Se, Hg shares corners with 6 Hg (Hg–Se–Hg 94°) and 6 Ga. Through their 4 P, Ga1 and Ga4 each share corners with 12 Ga (Ga–P–Ga 108 to 110°). Through its 4 P, Ga2 shares corners with 3 Hg and 9 Ga (Ga–P–Ga 109 to 110°). Through its 3 P and 1 Se, Ga3 shares corners with 3 Hg and 9 Ga (Ga–P–Ga 108 to 110°).", "The formation energy is relative to solid Hg, α-Ga, black P (measured enthalpies usually start from red P or else from white P, which lies higher) and trigonal Se.", "No moments survive from a start with parallel spins.", "The band gap is direct, at Γ.", "Without spin–orbit coupling, a narrow gap in r²SCAN of a compound of Sb, Te, Hg or Tl can be too wide as well as too narrow."]}, "run_times": {"relaxation_and_ground_state": ["r²SCAN single point, 3 runs (10 atoms): from 4 s (25 k-points) to 9 s (200 k-points) on 4 vCPUs (AMD EPYC), summing to 20 s.", "r²SCAN relaxation (10 atoms, 49 k-points, 5 steps): 11 s on 4 vCPUs (AMD EPYC).", "r²SCAN single point with band energies, 2 runs (10 atoms, 49 k-points): 5 s (bands at 3 k-points) and 14 s (bands at 38 k-points) on 4 vCPUs (AMD EPYC).", "r²SCAN+SOC single point with band energies (10 atoms, 25 k-points, bands at 9 k-points): 12 s on 4 vCPUs (AMD EPYC).", "r²SCAN+SOC single point with band energies (10 atoms, 25 k-points, with a search for the band edges over many further k-points): 13 s on 16 vCPUs (AMD EPYC).", "Together these used 7.6 vCPU-minutes."]}}